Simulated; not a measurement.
{"formula": "Sr3CaAu2", "space_group": "C2/m", "property": "relaxed structure and formation energy", "method": {"name": "r²SCAN", "program": "dft", "known_error": "On layered and molecular crystals in our tests, it missed measured formation enthalpies by 0.09 eV per atom on average, and without dispersion forces made volumes 4% too large. Its competing phases and elements may have used any of our builds. Put on one zero, their energies agreed within 0.13 meV per atom in nine of ten, but about one magnetic run in fifty ended in another state."}, "notes": ["A learned potential took the relaxation's first steps, and DFT finished it. No distortion of lower symmetry was looked for, except any that an order of spins or orbitals brings, so the crystal may be unstable against one.", "In our tests the cohesive energies of 22 transition metals missed by 0.4 eV per atom on average, and a compound carries its elements' errors in proportion.", "The states at the Fermi level are averaged over about 0.1 eV.", "A label such as Sr1 counts that element's sites, in the structure's order.", "The formation energy is relative to fcc Sr (ferromagnetic in r²SCAN, unlike the real metal; the moments lower that metal by about 8 meV per Sr atom), fcc Ca and fcc Au."], "caution": "Some of these results are doubtful; see the notes after them.", "values": {"formation_energy_eV_per_atom": -0.566, "cohesive_energy_eV_per_atom": 2.95, "band_gap_eV": 0.0, "states_at_fermi_level_per_eV_per_atom": 0.69, "unenhanced_sommerfeld_coefficient_mJ_per_K2_per_mol_of_atoms": 1.64, "density_g_per_cm3": 5.14, "volume_Å3_per_atom": 37.49, "magnetic_order": "ferrimagnetic", "kind_of_order_is_decided_in_this_method": false, "net_moment_μB_per_formula_unit": 0.07, "dimensions_of_bonding": 2, "is_polar": false, "nearest_neighbours_Å": {"Au–Au": 2.99, "Ca–Au": 3.07, "Sr–Au": 3.15}, "neighbours": {"Sr1": "3 Au (2 at 3.18 and 1 at 3.25 Å) and 3 Ca (2 at 3.97 and 1 at 4.01 Å)", "Sr2": "3 Au (2 at 3.15 and 1 at 3.36 Å), 2 Ca at 4.06 Å and 5 Sr (2 at 4.09, 2 at 4.11 and 1 at 4.19 Å)", "Sr3": "4 Au (2 at 3.17, 1 at 3.28 and 1 at 3.40 Å), 2 Ca at 3.90 Å and 5 Sr (2 at 4.09, 1 at 4.11 and 2 at 4.15 Å)", "Ca": "4 Au (2 at 3.07, 1 at 3.21 and 1 at 3.28 Å) and 7 Sr at 3.90 to 4.06 Å", "Au1": "2 Au at 2.99 Å, 3 Ca (2 at 3.07 and 1 at 3.28 Å) and 4 Sr (2 at 3.18, 1 at 3.25 and 1 at 3.28 Å)", "Au2": "2 Au at 3.04 Å, 6 Sr at 3.15 to 3.40 Å and 1 Ca at 3.21 Å"}, "energy_above_hull_meV_per_atom": null}, "structure": {"cell": {"a": 18.333, "b": 4.602, "c": 12.543, "beta": 121.76}, "sites": [["Sr", "4i", 0.0895, 0, 0.434], ["Sr", "4i", 0.0912, 0, 0.952], ["Sr", "4i", 0.3401, 0, 0.2509], ["Ca", "4i", 0.3277, 0, 0.7388], ["Au", "4i", 0.2699, 0, 0.4433], ["Au", "4i", 0.2703, 0, 0.9408]], "relaxed_in": "r²SCAN", "before_relaxation": {"source": "a calculated one from the Alexandria database", "space_group": "C2/m", "cell": {"a": 18.193, "b": 4.661, "c": 12.592, "beta": 122.26}, "sites": [["Sr", "4i", 0.0883, 0, 0.4339], ["Sr", "4i", 0.0895, 0, 0.9501], ["Sr", "4i", 0.3421, 0, 0.2527], ["Ca", "4i", 0.33, 0, 0.7406], ["Au", "4i", 0.2702, 0, 0.4424], ["Au", "4i", 0.2709, 0, 0.9395]]}}, "notes_on_the_results": {"notes": ["The energy above the hull has no value, since the competing phases weren't searched for spins that no one atom holds, which could lower them too. Nor were the elements, so the formation energy may be too low. The crystal's state without spin lies at least 44 meV per atom above the hull, by our list of measured and predicted phases in the same method, and perhaps much more.", "The strongest bonds, judged by their lengths, form layers, and the shortest contact between those is Sr–Sr at 4.11 Å.", "The magnetic order is undecided, since the lowest states are too close to rank with confidence. The spin density's absolute value adds up to 0.97 μB per formula unit, and the moments within atomic spheres, without their signs, to 0.05. Before it's relaxed, this state lies 2.0 meV per atom below the one without spin, and 2.3 on a finer k-mesh. Another pattern of the spins is too close in energy to rank, so the pattern is in doubt, and with it the bands near the Fermi level. DFT often gives a metal weak moments that the real one lacks, so this one's may not be real.", "Its bands and formation energy have no values with spin–orbit coupling, since the run with it ended with other moments than the run without, which may or may not be the coupling's doing. Those runs have no gap, with the coupling or without it.", "The Sr–Sr contact of 4.11 Å isn't counted as a bond, but is at most 5% longer than the bonds in Sr metal, so the crystal's bonding may well be three-dimensional after all."]}, "run_times": {"relaxation_and_ground_state": ["The learned potential PET-MAD, first guess at the structure, which DFT may not use (12 atoms): 10 s on 4 vCPUs (Intel Xeon).", "r²SCAN single point, 2 runs (12 atoms): 20 s (81 k-points, light settings) and 68 s (24 k-points, spin-polarised) on 4 vCPUs (Intel Xeon).", "r²SCAN single point, 2 runs (12 atoms, 81 k-points, spin-polarised, light settings): 22 to 25 s each on 16 vCPUs.", "r²SCAN relaxation, 2 runs (12 atoms): 36 s (96 k-points, 5 steps) and 39 s (216 k-points, 4 steps) on 16 vCPUs (Intel Xeon).", "r²SCAN single point, 20 runs: from 37 s (12 atoms, 72 k-points, light settings) to 15 min (12 atoms, 216 k-points, spin-polarised) on 4 vCPUs (Intel Xeon), summing to 2.0 h.", "r²SCAN single point, 2 runs (12 atoms, 540 k-points, spin-polarised): 4.6 to 21 min each on 16 vCPUs (Intel Xeon).", "r²SCAN relaxation (12 atoms, 216 k-points, spin-polarised, 4 steps): 12 min on 16 vCPUs (Intel Xeon).", "r²SCAN single point with band energies (12 atoms, 216 k-points, bands at 157 k-points, spin-polarised): 5.8 min on 16 vCPUs (Intel Xeon).", "r²SCAN single point with density of states (12 atoms, 54 k-points, 432-point k-mesh for the density of states, spin-polarised): 9.2 min on 4 vCPUs (Intel Xeon).", "r²SCAN+SOC single point with density of states (12 atoms, 54 k-points, 432-point k-mesh for the density of states): 40 min on 16 vCPUs (Intel Xeon).", "Together these used 31 vCPU-hours."]}}